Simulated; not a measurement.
{"formula": "YCo3P2", "space_group": "Pmmn", "property": "surface energy and work function", "of": {"face": "(0 1 1)", "termination": "CoP, with Co at 0.22 Å beneath it as cut"}, "method": {"name": "r²SCAN on a slab", "program": "dft", "known_error": "In our r²SCAN tests on four faces of Fe and Ni, work functions were 0.25 to 1.0 eV too low, and Fe's mean surface energy matched measurement; other magnets' are untested."}, "notes": ["The slab was started in the crystal's magnetic order, and no other was tried at the face.", "The surface stress is rough: in our test on one face of a metal, it went from 0.8 to 1.9 N/m with the mesh and the thickness.", "The moments are sizes, for each element's outermost atoms, however deep those lie. Each is within a sphere whose radius is about 0.4 of its atom's shortest bond, so a change in that bond at the face changes the value by that alone.", "The cut breaks 20.3 Y–Co (2.87 to 3.15 Å), 13.6 Co–P (2.17 to 2.25 Å), 13.6 Y–P (2.86 to 2.94 Å) and 6.8 Co–Co (2.54 to 2.68 Å) bonds per nm², for the two new faces together.", "The slab is bare and stoichiometric. A learned potential (PET-OMat) chose its cut and starting positions, from which r²SCAN relaxed it. A reconstruction may have been missed, and no other thickness was tried.", "The remaining notes are on the crystal's structure and ground state.", "r²SCAN puts the magnetic metals Cr, Fe and Co too low in energy beside many of their compounds, so one that has been made can seem unstable, most of all where that element is among its competing phases.", "r²SCAN can give a metal moments that are too large, or that the real one lacks, and can choose the wrong order."], "structure": {"origin_choice": 2, "cell": {"a": 3.689, "b": 10.424, "c": 12.118}, "sites": [["Y", "2a", 0.25, 0.25, 0.0211], ["Y", "4e", 0.25, 0.0672, 0.294], ["Co", "2a", 0.25, 0.25, 0.4868], ["Co", "2b", 0.25, 0.75, 0.3454], ["Co", "2b", 0.25, 0.75, 0.7968], ["Co", "4e", 0.25, 0.1305, 0.7895], ["Co", "4e", 0.25, 0.5467, 0.0694], ["Co", "4e", 0.25, 0.5834, 0.505], ["P", "2b", 0.25, 0.75, 0.1576], ["P", "2b", 0.25, 0.75, 0.618], ["P", "4e", 0.25, 0.0965, 0.6059], ["P", "4e", 0.25, 0.56, 0.8848]], "relaxed_in": "r²SCAN", "starting_structure": "a calculated one from the Materials Project", "slab": {"atoms": 72, "thickness_A": 15.8, "surface_cell": {"a": 3.69, "b": 15.98, "gamma": 90.0}}}, "values": {"surface_energy_J_per_m2": 1.98, "work_function_eV": 4.18, "tensile_surface_stress_averaged_over_directions_N_per_m": 1.6, "outer_atoms_move_out_from_slab_middle_A": {"P": -0.19, "Co": -0.04}, "moment_within_spheres_of_topmost_atoms_μB": {"Co": 1.44}, "their_moment_within_spheres_in_the_crystal_μB": {"Co": 0.25}}, "ground_state": {"method": "r²SCAN", "program": "dft", "energy_above_hull_meV_per_atom": 8, "magnetic_order": "ferrimagnetic"}, "notes_on_the_results": {"notes": ["Another cut of this face gives 1.9 J/m², as the mean of its two sides."]}, "run_times": {"this_property": ["The learned potential PET-OMat, first guess at the structure, which DFT may not use (36 atoms): 18 s on 4 vCPUs (Intel Xeon).", "The learned potential PET-OMat, screening and relaxations of candidate slabs, 4 runs: from 73 s (at most 96 atoms, 1 face) to 2.9 min (at most 116 atoms, 5 faces) on 16 vCPUs, summing to 7.5 min.", "r²SCAN relaxation in a fixed cell, 5 runs (spin-polarised, cell with vacuum): from 2.2 min (36 atoms, 40 k-points, 5 steps) to 40 min (72 atoms, 20 k-points, 9 steps) on 16 vCPUs (Intel Xeon), summing to 75 min.", "r²SCAN single point, 9 runs (spin-polarised): from 2.0 min (36 atoms, 90 k-points, cell with vacuum) to 18 min (72 atoms, 45 k-points, cell with vacuum) on 16 vCPUs, summing to 60 min.", "Together these used 38 vCPU-hours.", "These runs were for 5 cuts of its faces together."]}}